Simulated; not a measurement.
{"series": "Permittivity and gap: perovskite CaTiO₃ with 6 M for Ti in 8 formula units, with its cations in a quasi-random order, stress-free", "what_changes": "M", "about": "These values are gathered from the members' own records, and the series may have further members that aren't given here. A pair of members is compared in the methods that have both. The methods disagree on it if two put it in opposite orders, each by more than any stated margin, and it's otherwise too close to tell if one is within that margin. Signs are counted likewise. A percentage is null where the mean size is within the margin. Agreement between methods doesn't show that they're right.", "quantities": [{"quantity": "1000 over the mean static permittivity", "methods_and_checks": ["DFT in VASP at 0 K, in small ordered cells, from structures that the learned potential PET-MAD proposed. Each functional has its own relaxations. A ferroelectric cell's permittivity is that of one frozen domain. So a dopant or strain that makes it more polar can lower it here, and yet raise it at room temperature, by bringing the Curie point nearer. No such permittivity has a check against measurements. Of the checks against measurements that bear on such cells, r²SCAN+rVV10 passed 2 and missed 1, as the members' records say. It missed the check of changes with doping and alloying. A doped cell is one arrangement in one shape of cell, either of which can decide the sign of a change. Undoped CaTiO₃'s permittivity in r²SCAN+rVV10 is about 290 to 590 along its axes, against a measured 170 at room temperature (quoted by Železný and others)."], "members": [{"member": "Hf", "note": "As the cell repeats, its remaining Ti atoms form endless rows of sites under 4 Å apart. By formal charges, its ions' shifts give a polarisation in µC/cm² of 5.4 in r²SCAN+rVV10, 5.6 in PBEsol and 5 in the LDA. Its own record lists a doubt.", "r²SCAN+rVV10": 28.3, "PBEsol": 24.7, "LDA": 26.6}, {"member": "Sn", "note": "As the cell repeats, its remaining Ti atoms form endless rows of sites under 4 Å apart. By formal charges, its ions' shifts give a polarisation in µC/cm² of 4.6 in r²SCAN+rVV10, 5.1 in PBEsol and 3.8 in the LDA.", "r²SCAN+rVV10": 45.8, "PBEsol": 42.4, "LDA": 41.5}, {"member": "Zr", "note": "As the cell repeats, its remaining Ti atoms form endless rows of sites under 4 Å apart. By formal charges, its ions' shifts give a polarisation in µC/cm² of 6 in r²SCAN+rVV10, 6.1 in PBEsol and 5.2 in the LDA. Its own record lists a doubt.", "r²SCAN+rVV10": 24.3, "PBEsol": 22.2, "LDA": 25.1}], "agreement": {"margin": 0.5, "all methods": {"on_each_member's_sign": {"agree": 3, "disagree": 0}, "on_each_pair's_order": {"agree": 3, "disagree": 0}}, "PBEsol against r²SCAN+rVV10": {"on_each_member's_sign": {"agree": 3, "disagree": 0}, "on_each_pair's_order": {"agree": 3, "disagree": 0}, "mean_difference": -3.03, "mean_absolute_difference_as_percent_of_the_mean_size": 9.2, "mean_absolute_difference_in_changes_between_members_as_percent_of_their_mean_size": 7.0}, "LDA against r²SCAN+rVV10": {"on_each_member's_sign": {"agree": 3, "disagree": 0}, "on_each_pair's_order": {"agree": 3, "disagree": 0}, "mean_difference": -1.73, "mean_absolute_difference_as_percent_of_the_mean_size": 6.9, "mean_absolute_difference_in_changes_between_members_as_percent_of_their_mean_size": 23.7}}}, {"quantity": "the permittivity between fields of ±1 MV/cm along the most polarisable axis", "methods_and_checks": ["DFT in VASP at 0 K, in small ordered cells, from structures that the learned potential PET-MAD proposed. Each functional has its own relaxations. For such cells it has no check against measurements. A doped cell is one arrangement in one shape of cell, either of which can decide the sign of a change."], "members": [{"member": "Hf", "note": "As the cell repeats, its remaining Ti atoms form endless rows of sites under 4 Å apart. Its own record lists a doubt.", "r²SCAN+rVV10": 46.7, "PBEsol": 56.3, "LDA": 51.9}, {"member": "Sn", "note": "As the cell repeats, its remaining Ti atoms form endless rows of sites under 4 Å apart.", "r²SCAN+rVV10": 26.8, "PBEsol": 28.5, "LDA": 38.4}, {"member": "Zr", "note": "As the cell repeats, its remaining Ti atoms form endless rows of sites under 4 Å apart. Its own record lists a doubt.", "r²SCAN+rVV10": 42.1, "PBEsol": 47.5, "LDA": 44.2}], "agreement": {"margin": 1.4, "all methods": {"on_each_member's_sign": {"agree": 3, "disagree": 0}, "on_each_pair's_order": {"agree": 3, "disagree": 0}}, "PBEsol against r²SCAN+rVV10": {"on_each_member's_sign": {"agree": 3, "disagree": 0}, "on_each_pair's_order": {"agree": 3, "disagree": 0}, "mean_difference": 5.57, "mean_absolute_difference_as_percent_of_the_mean_size": 14.4, "mean_absolute_difference_in_changes_between_members_as_percent_of_their_mean_size": 39.7}, "LDA against r²SCAN+rVV10": {"on_each_member's_sign": {"agree": 3, "disagree": 0}, "on_each_pair's_order": {"agree": 3, "disagree": 0}, "mean_difference": 6.3, "mean_absolute_difference_as_percent_of_the_mean_size": 16.3, "mean_absolute_difference_in_changes_between_members_as_percent_of_their_mean_size": 47.7}}}, {"quantity": "the gap, in eV", "methods_and_checks": ["DFT in VASP at 0 K, in small ordered cells, from structures that the learned potential PET-MAD proposed. Each functional has its own relaxations, but for the hybrids and any G₀W₀, which are on the r²SCAN+rVV10 structures. Of the checks against measurements that bear on such cells, HSE06 passed 1 and missed none, as the members' records say. A doped cell is one arrangement in one shape of cell, either of which can decide the sign of a change."], "members": [{"member": "Hf", "note": "As the cell repeats, its remaining Ti atoms form endless rows of sites under 4 Å apart. Its own record lists a doubt.", "r²SCAN+rVV10": 3.65, "PBEsol": 3.24, "LDA": 3.17, "HSE06": 4.85, "dielectric-dependent hybrid": 5.23}, {"member": "Sn", "note": "As the cell repeats, its remaining Ti atoms form endless rows of sites under 4 Å apart.", "r²SCAN+rVV10": 3.69, "PBEsol": 3.01, "LDA": 3.23, "HSE06": 4.73, "dielectric-dependent hybrid": 5.16}, {"member": "Zr", "note": "As the cell repeats, its remaining Ti atoms form endless rows of sites under 4 Å apart. Its own record lists a doubt.", "r²SCAN+rVV10": 3.73, "PBEsol": 3.32, "LDA": 3.26, "HSE06": 4.94, "dielectric-dependent hybrid": 5.24}], "agreement": {"margin": 0.02, "all methods": {"on_each_member's_sign": {"agree": 3, "disagree": 0}, "on_each_pair's_order": {"agree": 1, "disagree": 1, "too_close_to_tell": 1}}, "PBEsol against r²SCAN+rVV10": {"on_each_member's_sign": {"agree": 3, "disagree": 0}, "on_each_pair's_order": {"agree": 2, "disagree": 1}, "mean_difference": -0.5, "mean_absolute_difference_as_percent_of_the_mean_size": 13.6, "mean_absolute_difference_in_changes_between_members_as_percent_of_their_mean_size": 337.5}, "LDA against r²SCAN+rVV10": {"on_each_member's_sign": {"agree": 3, "disagree": 0}, "on_each_pair's_order": {"agree": 3, "disagree": 0}, "mean_difference": -0.47, "mean_absolute_difference_as_percent_of_the_mean_size": 12.7, "mean_absolute_difference_in_changes_between_members_as_percent_of_their_mean_size": 25.0}, "HSE06 against r²SCAN+rVV10": {"on_each_member's_sign": {"agree": 3, "disagree": 0}, "on_each_pair's_order": {"agree": 2, "disagree": 1}, "mean_difference": 1.15, "mean_absolute_difference_as_percent_of_the_mean_size": 31.2, "mean_absolute_difference_in_changes_between_members_as_percent_of_their_mean_size": 212.5}, "dielectric-dependent hybrid against r²SCAN+rVV10": {"on_each_member's_sign": {"agree": 3, "disagree": 0}, "on_each_pair's_order": {"agree": 1, "disagree": 1, "too_close_to_tell": 1}, "mean_difference": 1.52, "mean_absolute_difference_as_percent_of_the_mean_size": 41.2, "mean_absolute_difference_in_changes_between_members_as_percent_of_their_mean_size": 137.5}}}]}